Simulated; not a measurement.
{"material": "amorphous SiO₂/largely crystalline HfO₂ with an oxide layer of 75% Pb and 25% Ta", "family": "dipole layers between amorphous silica and largely crystalline hafnia", "design": {"dopant": "Pb", "codopant": "Ta", "share": 25}, "added_cations_1e14_per_cm2": {"Pb": 5.44, "Ta": 1.81}, "method": "Learned potentials made this structure. NEP89 quenched the two films, and PET-MAD relaxed them, and then, with every mass set to 25 u, melted the middle of the stack at 5000 K, held it at 3200 K for 4.5 ps, cooled it to 1400 K in 9 ps and then to 100 K, and relaxed it. r²SCAN at 500 eV (PAW, Γ point, dipole correction) then relaxed it for up to 12 steps, towards 0.12 eV/Å. Atoms tagged 0 stayed where the potentials put them, and those tagged 2 moved as one body. The undoped stacks' and crystalline oxides' values were calculated beforehand in the DFT code, with the same PAW files. A threshold shift is the vacuum step of a blank, which is the same stack with a layer of HfO₂, less this stack's.", "check_against_measurements": "This method missed its check: for six elements, differences between mean shifts were 0.32 V off, where 0.25 was allowed and predicting no change gives 0.44. That supports a large change's direction, and not its size. The other quantities are unchecked. No measured shift was compared for Pb.", "limits": "There is no silicon channel, gate metal or fixed charge, and the layer was put at the interface by hand. The potentials have no explicit long-range electrostatics. PET-MAD's energies favour large dipoles more than r²SCAN's do, so it probably exaggerates differences between layers. The slab's free faces can set its gap. The melt's height is fixed by an assumed volume for each oxide, which the added thickness mostly repeats.", "note": "This is one small glass. Its step scatters from glass to glass by 0.6 to 1.2 V, depending on the layer, so only the mean of many is a prediction. A state's shares are as the DFT code divides it among the atoms, and another division would give other shares.", "zero_of_the_shifts": "The blank only adds HfO₂ to HfO₂, which should shift nothing, yet its vacuum step lies 0.26 ± 0.05 V from that of the stack with no layer, for an unknown cause. So the zero of these shifts is unsure by about that much, and those from the blank were mostly more negative than the measured ones.", "threshold_shift_of_all_cells_V": {"mean": -0.718, "standard_error": 0.073, "cells": 128, "mean_from_the_stack_with_no_layer": -0.453}, "r2SCAN": {"vacuum_step_hafnia_less_silica_eV": -1.258, "slab_gap_eV": 3.108, "highest_filled_state_shares": {"O": 0.73, "Si": 0.01, "Hf": 0.03, "Pb": 0.22, "Ta": 0.0}, "lowest_empty_state_shares": {"O": 0.4, "Si": 0.03, "Hf": 0.0, "Pb": 0.57, "Ta": 0.01}, "threshold_shift_V": -0.432, "largest_force_left_eV_per_angstrom": 0.101, "dopants": {"Pb": {"effective_coordination_number": 3.61, "oxygen_bond_angstrom": 2.38, "share_of_its_oxygens_on_Si": 0.5, "share_of_its_oxygens_on_Hf": 0.55}, "Ta": {"effective_coordination_number": 4.83, "oxygen_bond_angstrom": 1.943, "share_of_its_oxygens_on_Si": 0.33, "share_of_its_oxygens_on_Hf": 0.58}}, "Si_O_Si_bridges": 41, "oxygens_on_one_Si": 14, "O_O_bonds": 0}, "structure_from_the_learned_potentials": {"cell_angstrom": [10.5, 10.5, 30.0], "elements": "O O O O O O O O O Si O O Si Si O Si Si Si O O O O O O O Si O O O O O Si O O O O O O O O O O Si Si Si O Si O O O Si O O O Si Si O O Si Si Si O Si O Si Si O O Si O Si Si O Hf O O O O O O O Hf Hf O O O Hf Hf O Hf O O O Hf Hf O Hf O O O Hf O O O O O O Hf O O O O Hf O O Hf O Hf Hf O O O O Hf O Hf O O O O O Hf O Hf Hf O Hf Hf O Hf O Hf O O O Pb O Ta Pb Pb O O O O Pb O Pb Pb Ta O O O O", "tags": "1001000100101011101011011101100011011110001100100000001011101111101100002221211212211121211222111111121212112122211111221221121112222212212221221111111111111111111", "positions_angstrom": [[4.149, 1.587, 15.149], [7.977, 2.748, 7.063], [0.426, 9.484, 7.645], [1.231, 8.002, 11.097], [2.584, 2.646, 5.936], [4.185, 0.449, 6.397], [9.515, 9.741, 5.459], [1.588, 5.657, 10.054], [2.039, 4.202, 7.962], [7.746, 1.691, 8.259], [9.964, 9.078, 12.603], [6.371, 1.012, 7.802], [3.208, 1.822, 9.303], [0.568, 9.525, 6.019], [6.964, 2.067, 12.161], [5.08, 4.304, 9.43], [1.686, 6.48, 11.461], [9.56, 9.828, 8.433], [6.299, 10.361, 10.598], [1.297, 8.131, 5.522], [8.3, 6.095, 10.433], [3.933, 0.511, 9.892], [8.597, 4.931, 5.822], [8.082, 7.264, 12.808], [7.672, 2.317, 9.715], [9.517, 2.112, 18.052], [0.085, 3.268, 6.434], [7.383, 4.637, 12.328], [5.848, 6.695, 11.664], [8.351, 9.051, 7.678], [9.152, 0.88, 8.263], [5.559, 10.349, 7.055], [5.394, 3.527, 13.681], [0.777, 5.7, 12.524], [2.138, 6.81, 7.697], [2.375, 2.383, 10.588], [2.232, 8.139, 18.429], [7.587, 10.002, 12.762], [5.132, 0.45, 12.977], [9.245, 4.48, 8.406], [2.243, 1.184, 8.088], [7.773, 6.522, 7.773], [7.377, 6.226, 11.812], [4.475, 7.575, 11.97], [9.147, 3.828, 6.897], [1.614, 5.299, 5.639], [4.044, 3.047, 14.478], [8.038, 7.598, 5.436], [1.598, 0.23, 5.686], [6.657, 4.666, 9.032], [1.607, 3.85, 6.444], [4.051, 5.562, 8.956], [10.165, 6.702, 6.802], [6.602, 9.758, 5.915], [6.46, 0.457, 12.117], [1.216, 6.734, 6.362], [8.1, 3.0, 18.402], [0.937, 0.203, 11.18], [4.97, 9.784, 9.845], [2.69, 1.112, 6.519], [6.16, 3.502, 12.257], [3.245, 6.513, 11.909], [8.517, 8.781, 13.279], [4.36, 8.552, 10.675], [0.224, 9.252, 11.194], [8.066, 5.465, 8.953], [5.185, 3.928, 11.038], [9.672, 9.294, 9.95], [8.619, 6.443, 6.4], [5.19, 9.317, 8.287], [2.451, 5.576, 8.71], [8.099, 9.102, 6.066], [5.599, 3.938, 22.747], [4.13, 7.438, 24.134], [2.834, 2.191, 24.509], [6.941, 5.864, 20.965], [5.276, 9.188, 24.56], [9.394, 5.194, 20.281], [1.712, 0.218, 18.865], [8.129, 3.94, 22.557], [9.648, 0.714, 18.913], [6.716, 5.688, 23.037], [1.465, 2.191, 23.034], [1.667, 9.243, 20.944], [6.844, 9.117, 20.988], [6.861, 2.128, 20.893], [1.466, 9.19, 23.032], [4.757, 4.514, 17.412], [0.027, 2.188, 24.561], [3.019, 0.393, 20.393], [6.925, 0.361, 18.936], [2.835, 9.193, 24.506], [2.833, 5.694, 24.508], [4.129, 0.438, 24.137], [0.404, 3.706, 20.264], [5.674, 4.029, 19.468], [3.761, 4.179, 20.522], [0.258, 3.128, 18.38], [9.32, 2.574, 20.685], [9.452, 1.765, 16.48], [3.888, 9.171, 17.698], [2.879, 7.44, 22.549], [3.143, 4.168, 18.68], [5.274, 5.687, 24.559], [9.42, 9.265, 20.409], [8.084, 5.691, 24.513], [4.22, 2.086, 20.514], [4.106, 10.036, 14.498], [0.349, 3.941, 22.747], [4.154, 0.59, 18.45], [0.35, 7.44, 22.746], [0.028, 9.19, 24.56], [9.38, 7.44, 24.139], [0.296, 7.399, 19.736], [4.089, 9.017, 20.123], [7.737, 3.972, 20.349], [1.674, 2.266, 20.922], [2.419, 7.382, 20.295], [4.128, 3.937, 24.137], [8.13, 0.44, 22.555], [5.539, 2.72, 17.205], [8.086, 2.192, 24.514], [8.131, 7.439, 22.555], [8.223, 0.435, 20.401], [4.196, 6.219, 20.442], [6.717, 2.19, 23.039], [1.74, 5.386, 20.856], [3.74, 4.139, 15.663], [5.092, 7.552, 18.162], [2.879, 0.44, 22.551], [5.601, 0.44, 22.747], [9.382, 0.438, 24.138], [0.351, 0.44, 22.743], [1.464, 5.691, 23.033], [5.759, 7.599, 20.078], [5.276, 2.189, 24.564], [6.717, 9.189, 23.037], [5.689, 1.859, 19.064], [5.603, 7.439, 22.746], [9.379, 3.939, 24.141], [8.085, 9.192, 24.512], [8.874, 7.213, 20.506], [2.877, 3.94, 22.553], [0.026, 5.69, 24.562], [0.277, 2.38, 12.882], [2.5, 1.602, 16.977], [2.79, 3.054, 13.402], [1.814, 1.534, 12.27], [7.465, 3.369, 16.082], [10.358, 10.193, 15.489], [10.177, 9.017, 17.383], [4.343, 2.944, 8.836], [8.663, 8.845, 14.862], [7.6, 7.424, 19.059], [0.947, 4.292, 14.136], [6.4, 5.347, 16.736], [6.997, 7.691, 16.704], [9.276, 3.114, 10.903], [0.375, 9.294, 19.022], [2.719, 9.943, 16.172], [5.155, 9.245, 16.071], [4.42, 8.339, 13.374], [2.395, 0.255, 13.456]]}, "structure_after_r2SCAN": {"cell_angstrom": [10.5, 10.5, 30.0], "elements": "O O O O O O O O O Si O O Si Si O Si Si Si O O O O O O O Si O O O O O Si O O O O O O O O O O Si Si Si O Si O O O Si O O O Si Si O O Si Si Si O Si O Si Si O O Si O Si Si O Hf O O O O O O O Hf Hf O O O Hf Hf O Hf O O O Hf Hf O Hf O O O Hf O O O O O O Hf O O O O Hf O O Hf O Hf Hf O O O O Hf O Hf O O O O O Hf O Hf Hf O Hf Hf O Hf O Hf O O O Pb O Ta Pb Pb O O O O Pb O Pb Pb Ta O O O O", "tags": "1001000100101011101011011101100011011110001100100000001011101111101100002221211212211121211222111111121212112122211111221221121112222212212221221111111111111111111", "positions_angstrom": [[4.235, 1.578, 15.04], [7.977, 2.748, 7.063], [0.426, 9.484, 7.645], [1.297, 8.018, 11.038], [2.584, 2.646, 5.936], [4.185, 0.449, 6.397], [9.515, 9.741, 5.459], [1.597, 5.644, 10.058], [2.039, 4.202, 7.962], [7.746, 1.691, 8.259], [10.037, 9.048, 12.566], [6.371, 1.012, 7.802], [3.215, 1.837, 9.287], [0.568, 9.525, 6.019], [7.044, 2.097, 12.115], [5.081, 4.306, 9.414], [1.717, 6.495, 11.445], [9.56, 9.828, 8.433], [6.348, 10.39, 10.514], [1.297, 8.131, 5.522], [8.329, 6.122, 10.408], [3.948, 0.537, 9.892], [8.597, 4.931, 5.822], [8.078, 7.308, 12.774], [7.688, 2.331, 9.707], [9.646, 2.003, 17.804], [0.085, 3.268, 6.434], [7.421, 4.668, 12.287], [5.873, 6.687, 11.584], [8.351, 9.051, 7.678], [9.152, 0.88, 8.263], [5.559, 10.349, 7.055], [5.481, 3.531, 13.635], [0.81, 5.76, 12.54], [2.138, 6.81, 7.697], [2.372, 2.418, 10.544], [2.402, 8.044, 18.215], [7.695, 10.059, 12.642], [5.204, 0.465, 12.866], [9.245, 4.48, 8.406], [2.243, 1.184, 8.088], [7.773, 6.522, 7.773], [7.403, 6.256, 11.773], [4.513, 7.566, 11.924], [9.147, 3.828, 6.897], [1.614, 5.299, 5.639], [4.118, 3.046, 14.4], [8.038, 7.598, 5.436], [1.598, 0.23, 5.686], [6.657, 4.666, 9.032], [1.607, 3.85, 6.444], [4.051, 5.562, 8.956], [10.165, 6.702, 6.802], [6.602, 9.758, 5.915], [6.537, 0.49, 12.024], [1.216, 6.734, 6.362], [8.231, 2.865, 18.175], [0.96, 0.221, 11.128], [4.985, 9.808, 9.831], [2.69, 1.112, 6.519], [6.22, 3.521, 12.205], [3.28, 6.517, 11.877], [8.564, 8.819, 13.207], [4.387, 8.581, 10.667], [0.28, 9.258, 11.15], [8.066, 5.465, 8.953], [5.203, 3.916, 11.018], [9.685, 9.285, 9.944], [8.619, 6.443, 6.4], [5.19, 9.317, 8.287], [2.451, 5.576, 8.71], [8.099, 9.102, 6.066], [5.823, 3.824, 22.503], [4.353, 7.324, 23.89], [3.057, 2.077, 24.265], [7.162, 5.77, 20.716], [5.5, 9.074, 24.316], [9.593, 5.078, 19.996], [1.871, 0.121, 18.666], [8.352, 3.825, 22.313], [9.782, 0.594, 18.643], [6.939, 5.574, 22.794], [1.689, 2.077, 22.79], [1.886, 9.128, 20.709], [7.062, 8.98, 20.739], [7.072, 2.014, 20.645], [1.69, 9.076, 22.788], [4.962, 4.514, 17.254], [0.251, 2.074, 24.317], [3.202, 0.332, 20.165], [7.061, 0.237, 18.704], [3.058, 9.079, 24.263], [3.056, 5.58, 24.264], [4.353, 0.324, 23.893], [0.601, 3.601, 19.997], [5.872, 3.96, 19.248], [3.954, 4.059, 20.308], [0.405, 3.007, 18.119], [9.538, 2.475, 20.433], [9.588, 1.673, 16.23], [4.064, 9.102, 17.512], [3.103, 7.326, 22.306], [3.311, 4.044, 18.48], [5.498, 5.573, 24.315], [9.614, 9.137, 20.153], [8.307, 5.577, 24.269], [4.444, 1.994, 20.308], [4.213, 10.033, 14.402], [0.573, 3.826, 22.504], [4.305, 0.542, 18.246], [0.574, 7.326, 22.502], [0.251, 9.076, 24.316], [9.604, 7.325, 23.896], [0.492, 7.271, 19.516], [4.302, 8.921, 19.84], [7.944, 3.858, 20.104], [1.898, 2.167, 20.666], [2.607, 7.263, 20.067], [4.352, 3.823, 23.894], [8.353, 0.326, 22.311], [5.673, 2.689, 16.991], [8.309, 2.078, 24.27], [8.354, 7.324, 22.311], [8.388, 0.296, 20.142], [4.392, 6.111, 20.206], [6.94, 2.076, 22.795], [1.945, 5.274, 20.628], [3.83, 4.147, 15.568], [5.22, 7.373, 17.905], [3.103, 0.326, 22.307], [5.825, 0.326, 22.503], [9.606, 0.324, 23.894], [0.574, 0.326, 22.499], [1.688, 5.577, 22.79], [5.939, 7.48, 19.816], [5.5, 2.075, 24.32], [6.941, 9.075, 22.793], [5.882, 1.779, 18.816], [5.827, 7.325, 22.502], [9.603, 3.825, 23.897], [8.308, 9.078, 24.268], [9.047, 7.098, 20.251], [3.1, 3.826, 22.309], [0.25, 5.576, 24.318], [0.337, 2.369, 12.885], [2.607, 1.595, 16.86], [2.875, 3.052, 13.316], [1.864, 1.541, 12.232], [7.56, 3.257, 15.78], [10.514, 10.17, 15.302], [10.39, 8.877, 17.144], [4.353, 2.948, 8.809], [8.699, 8.928, 14.784], [7.782, 7.321, 18.786], [1.064, 4.313, 14.12], [6.607, 5.236, 16.442], [7.168, 7.604, 16.466], [9.307, 3.079, 10.913], [0.576, 9.158, 18.783], [2.857, 9.868, 16.036], [5.34, 9.268, 15.93], [4.512, 8.311, 13.335], [2.473, 0.244, 13.375]]}, "run_times": ["melt and quench of 2 cells with the learned potential PET-MAD, 64 runs (163 atoms): 2,686 to 6,185 s each on 4 vCPUs (AMD EPYC).", "r²SCAN relaxation, 128 runs (163 atoms): 104 to 767 s each on 16 vCPUs (AMD EPYC, Intel Xeon).", "HSE06 single point, 4 runs (163 atoms): 394 to 766 s each on 16 vCPUs (AMD EPYC, Intel Xeon)."]}